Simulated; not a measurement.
{"material": "Cd₀.₁₂₅Zn₀.₈₇₅O/Mg₀.₁₂₅Cd₀.₁₈₇₅Zn₀.₆₈₇₅O on ZnO(10−10)", "family": "junctions of wurtzite nitrides and oxides", "design": {"substrate": "ZnO", "face": "10-10", "first": "Cd0.125Zn0.875O", "second": "Mg0.125Cd0.1875Zn0.6875O"}, "junction": "Cd₀.₁₂₅Zn₀.₈₇₅O/Mg₀.₁₂₅Cd₀.₁₈₇₅Zn₀.₆₈₇₅O on ZnO(10−10)", "substrate": "ZnO", "face": "10-10", "method": "VASP. Each layer is strained to the substrate's lattice and relaxed in r²SCAN+rVV10. Its band edges are HSE06's, plus the shift that spin–orbit coupling gives the valence edge in r²SCAN. A superlattice of the two, relaxed in r²SCAN, lines them up. An alloy's conduction edge is the centre of its lowest unfolded valley.", "check_against_measurements": {"summary": "Against ten measured wurtzite junctions, all with GaN or ZnO as one side, changes in the barrier for holes were worse than predicting none. That comes from ScAlN on GaN, which missed a second-hand value (Jin et al., 2020, as quoted by Lonergan et al., 2026) by 0.79 eV. Our DFT code gives the same barrier within 0.01, and the cause is unchecked. Scandium was left out of these rules after that was seen. The other nine missed by 0.07 on average, where their measured barriers average only 0.11 and none is over 0.25, so they miss the bar too. Of four barriers for electrons, two came out at about half the measured value, and one at over twice it. Larger barriers are unchecked, and the gaps weren't scored.", "properties": {"barrier for electrons": {"bar": "missed, with only four measured junctions against the six needed, which were 0.18 eV off on barriers that average 0.33", "least_change_taken_as_resolved": "0.35 eV"}, "barrier for holes": {"bar": "missed, with an error in a change of 0.25 eV, or 0.09 without one junction with scandium, where predicting no change has 0.17 and the bar is half of that", "least_change_taken_as_resolved": "0.35 eV"}}, "failed": {"barrier for holes, counting one junction with scandium, which was then left out of the family": "an error in a change of 0.25 eV, against a bar of 0.09 and 0.17 for predicting no change"}}, "limits": "The atoms are at rest and the interfaces abrupt. Each layer is taken as coherent and uniform, whether or not it could be grown so. This method's gaps are mostly too small, by up to about 0.3 eV in cubic III–V compounds, 0.5 in cubic II–VI ones and 0.9 in ZnO, so it can close a narrow gap that is really open. An alloy's small cell can split its top valence bands without any strain, which lifts its valence edge. The small cell also mixes the valleys, so the conduction edge can lie 0.3 eV above the cell's lowest level, and is then uncertain by about 0.1.", "definition": "A barrier is the step in energy that a carrier meets in passing from the first layer into the second, as the mean of the superlattice's two interfaces. For electrons it is the second layer's conduction edge less the first's, and for holes the first layer's valence edge less the second's.", "barriers_eV": {"HSE06": {"electrons": 0.046, "holes": 0.089}, "HSE06 with spin–orbit coupling": {"electrons": 0.046, "holes": 0.091}}, "alignment_as_calculated": "of type I, with both carriers in the first layer, though its smaller barrier is near enough to zero for the method's error to change the type", "first_layer": {"material": "Cd0.125Zn0.875O", "cell": "one special quasirandom structure of 32 atoms", "unstrained_a_by_Vegards_law_A": 3.274, "mean_strain_in_plane_percent": -1.43, "strain_along_growth_axis_percent": 1.71, "mean_tensile_stress_in_plane_GPa": -2.1, "mean_bond_lengths_A": {"Cd–O": 2.155, "Zn–O": 1.971}, "band_gap_eV": {"HSE06": 2.154, "HSE06 with spin–orbit coupling": 2.148}, "HSE06_valleys_above_conduction_edge_eV": {"Γ": [0.0], "U": [4.78, 4.82, 4.78], "M": [5.15, 5.26, 5.15], "K": [6.78]}, "r2SCAN_splitting_of_top_two_valence_bands_by_strain_and_the_cells_low_symmetry_eV": 0.079, "structure_before_relaxing": {"cell_A": [[10.428, 0.0, 0.0], [0.0, 6.456, 0.0], [0.0, -3.228, 5.72]], "symbols": ["Cd", "O", "Zn", "O", "Zn", "O", "Cd", "O", "Zn", "O", "Zn", "O", "Zn", "O", "Zn", "O", "Zn", "O", "Zn", "O", "Zn", "O", "Zn", "O", "Zn", "O", "Zn", "O", "Zn", "O", "Zn", "O"], "positions_A": [[1.304, 0.0, 1.907], [3.259, 0.0, 1.907], [3.91, 1.614, 0.953], [0.652, 1.614, 0.953], [1.304, -1.614, 4.767], [3.259, -1.614, 4.767], [3.91, 0.0, 3.813], [0.652, 0.0, 3.813], [1.304, 3.228, 1.907], [3.259, 3.228, 1.907], [3.91, 4.842, 0.953], [0.652, 4.842, 0.953], [1.304, 1.614, 4.767], [3.259, 1.614, 4.767], [3.91, 3.228, 3.813], [0.652, 3.228, 3.813], [6.518, 0.0, 1.907], [8.473, 0.0, 1.907], [9.124, 1.614, 0.953], [5.866, 1.614, 0.953], [6.518, -1.614, 4.767], [8.473, -1.614, 4.767], [9.124, 0.0, 3.813], [5.866, 0.0, 3.813], [6.518, 3.228, 1.907], [8.473, 3.228, 1.907], [9.124, 4.842, 0.953], [5.866, 4.842, 0.953], [6.518, 1.614, 4.767], [8.473, 1.614, 4.767], [9.124, 3.228, 3.813], [5.866, 3.228, 3.813]]}, "structure_after_relaxing": {"cell_A": [[10.428, 0.0, 0.0], [0.0, 6.456, 0.0], [0.0, -3.228, 5.768]], "symbols": ["Cd", "O", "Zn", "O", "Zn", "O", "Cd", "O", "Zn", "O", "Zn", "O", "Zn", "O", "Zn", "O", "Zn", "O", "Zn", "O", "Zn", "O", "Zn", "O", "Zn", "O", "Zn", "O", "Zn", "O", "Zn", "O"], "positions_A": [[1.265, -0.004, 1.944], [3.435, 0.004, 1.815], [3.944, 1.648, 0.934], [0.576, 1.737, 0.889], [1.22, -1.638, 4.831], [3.186, -1.722, 4.909], [3.965, 0.004, 3.885], [0.584, -0.002, 3.978], [1.298, 3.221, 1.923], [3.294, 3.231, 1.944], [3.943, 4.815, 0.935], [0.576, 4.71, 0.893], [1.221, 1.63, 4.836], [3.187, 1.731, 4.909], [3.854, 3.234, 3.848], [0.668, 3.223, 3.797], [6.545, 0.003, 1.88], [8.534, -0.001, 1.929], [9.054, 1.641, 0.949], [5.925, 1.627, 0.919], [6.547, -1.649, 4.808], [8.509, -1.647, 4.82], [9.037, -0.0, 3.853], [6.144, 0.002, 3.81], [6.473, 3.231, 1.948], [8.44, 3.225, 1.962], [9.054, 4.81, 0.952], [5.925, 4.834, 0.919], [6.546, 1.653, 4.807], [8.507, 1.643, 4.823], [9.119, 3.224, 3.813], [5.843, 3.231, 3.827]]}}, "second_layer": {"material": "Mg0.125Cd0.1875Zn0.6875O", "cell": "one special quasirandom structure of 32 atoms", "unstrained_a_by_Vegards_law_A": 3.298, "mean_strain_in_plane_percent": -2.13, "strain_along_growth_axis_percent": 2.58, "mean_tensile_stress_in_plane_GPa": -2.7, "mean_bond_lengths_A": {"Cd–O": 2.158, "Mg–O": 1.961, "Zn–O": 1.975}, "band_gap_eV": {"HSE06": 2.289, "HSE06 with spin–orbit coupling": 2.285}, "HSE06_valleys_above_conduction_edge_eV": {"Γ": [0.0], "U": [4.63, 4.72, 4.67], "M": [4.95, 5.13, 4.97], "K": [6.42]}, "r2SCAN_splitting_of_top_two_valence_bands_by_strain_and_the_cells_low_symmetry_eV": 0.113, "structure_before_relaxing": {"cell_A": [[10.428, 0.0, 0.0], [0.0, 6.456, 0.0], [0.0, -3.228, 5.787]], "symbols": ["Zn", "O", "Zn", "O", "Zn", "O", "Zn", "O", "Zn", "O", "Zn", "O", "Cd", "O", "Zn", "O", "Cd", "O", "Zn", "O", "Zn", "O", "Cd", "O", "Mg", "O", "Zn", "O", "Mg", "O", "Zn", "O"], "positions_A": [[1.304, 0.0, 1.929], [3.259, 0.0, 1.929], [3.91, 1.614, 0.964], [0.652, 1.614, 0.964], [1.304, -1.614, 4.822], [3.259, -1.614, 4.822], [3.91, 0.0, 3.858], [0.652, 0.0, 3.858], [1.304, 3.228, 1.929], [3.259, 3.228, 1.929], [3.91, 4.842, 0.964], [0.652, 4.842, 0.964], [1.304, 1.614, 4.822], [3.259, 1.614, 4.822], [3.91, 3.228, 3.858], [0.652, 3.228, 3.858], [6.518, 0.0, 1.929], [8.473, 0.0, 1.929], [9.124, 1.614, 0.964], [5.866, 1.614, 0.964], [6.518, -1.614, 4.822], [8.473, -1.614, 4.822], [9.124, 0.0, 3.858], [5.866, 0.0, 3.858], [6.518, 3.228, 1.929], [8.473, 3.228, 1.929], [9.124, 4.842, 0.964], [5.866, 4.842, 0.964], [6.518, 1.614, 4.822], [8.473, 1.614, 4.822], [9.124, 3.228, 3.858], [5.866, 3.228, 3.858]]}, "structure_after_relaxing": {"cell_A": [[10.428, 0.0, 0.0], [0.0, 6.456, 0.0], [0.0, -3.228, 5.86]], "symbols": ["Zn", "O", "Zn", "O", "Zn", "O", "Zn", "O", "Zn", "O", "Zn", "O", "Cd", "O", "Zn", "O", "Cd", "O", "Zn", "O", "Zn", "O", "Cd", "O", "Mg", "O", "Zn", "O", "Mg", "O", "Zn", "O"], "positions_A": [[1.327, 0.013, 1.923], [3.331, -0.011, 1.961], [3.827, 1.627, 0.937], [0.734, 1.632, 0.919], [1.306, -1.635, 4.877], [3.283, -1.662, 4.888], [3.872, -0.047, 3.887], [0.879, -0.071, 3.807], [1.266, 3.231, 1.983], [3.248, 3.218, 1.992], [3.901, 4.806, 0.988], [0.628, 4.841, 1.086], [1.351, 1.705, 4.928], [3.529, 1.622, 4.9], [3.951, 3.245, 3.849], [0.545, 3.361, 3.798], [6.456, 0.024, 1.978], [8.628, 0.024, 1.839], [9.165, 1.655, 0.947], [5.778, 1.751, 0.893], [6.438, -1.657, 4.926], [8.407, -1.729, 5.01], [9.129, -0.01, 3.92], [5.85, -0.023, 4.037], [6.484, 3.219, 1.96], [8.464, 3.21, 1.972], [9.085, 4.812, 0.963], [5.849, 4.716, 0.926], [6.397, 1.622, 4.931], [8.382, 1.717, 4.993], [9.004, 3.227, 3.889], [5.925, 3.214, 3.85]]}}, "superlattice_before_relaxing": {"cell_A": [[10.428, 0.0, 0.0], [0.0, 6.456, 0.0], [0.0, 0.0, 23.256]], "symbols": ["Cd", "O", "Zn", "O", "Zn", "O", "Cd", "O", "Zn", "O", "Zn", "O", "Zn", "O", "Zn", "O", "Zn", "O", "Zn", "O", "Zn", "O", "Zn", "O", "Zn", "O", "Zn", "O", "Zn", "O", "Zn", "O", "Cd", "O", "Zn", "O", "Zn", "O", "Cd", "O", "Zn", "O", "Zn", "O", "Zn", "O", "Zn", "O", "Zn", "O", "Zn", "O", "Zn", "O", "Zn", "O", "Zn", "O", "Zn", "O", "Zn", "O", "Zn", "O", "Zn", "O", "Zn", "O", "Zn", "O", "Zn", "O", "Zn", "O", "Zn", "O", "Cd", "O", "Zn", "O", "Cd", "O", "Zn", "O", "Zn", "O", "Cd", "O", "Mg", "O", "Zn", "O", "Mg", "O", "Zn", "O", "Zn", "O", "Zn", "O", "Zn", "O", "Zn", "O", "Zn", "O", "Zn", "O", "Cd", "O", "Zn", "O", "Cd", "O", "Zn", "O", "Zn", "O", "Cd", "O", "Mg", "O", "Zn", "O", "Mg", "O", "Zn", "O"], "positions_A": [[1.265, 6.452, 1.944], [3.435, 0.004, 1.815], [3.944, 1.648, 0.934], [0.576, 1.737, 0.889], [1.22, 4.818, 4.831], [3.186, 4.734, 4.909], [3.965, 0.004, 3.885], [0.584, 6.454, 3.978], [1.298, 3.221, 1.923], [3.294, 3.231, 1.944], [3.943, 4.815, 0.935], [0.576, 4.71, 0.893], [1.221, 1.63, 4.836], [3.187, 1.731, 4.909], [3.854, 3.234, 3.848], [0.668, 3.223, 3.797], [6.545, 0.003, 1.88], [8.534, 6.455, 1.929], [9.054, 1.641, 0.949], [5.925, 1.627, 0.919], [6.547, 4.807, 4.808], [8.509, 4.809, 4.82], [9.037, 6.456, 3.853], [6.144, 0.002, 3.81], [6.473, 3.231, 1.948], [8.44, 3.225, 1.962], [9.054, 4.81, 0.952], [5.925, 4.834, 0.919], [6.546, 1.653, 4.807], [8.507, 1.643, 4.823], [9.119, 3.224, 3.813], [5.843, 3.231, 3.827], [1.265, 3.224, 7.712], [3.435, 3.232, 7.582], [3.944, 4.876, 6.702], [0.576, 4.965, 6.657], [1.22, 1.59, 10.599], [3.186, 1.506, 10.677], [3.965, 3.232, 9.653], [0.584, 3.226, 9.746], [1.298, 6.449, 7.691], [3.294, 0.003, 7.712], [3.943, 1.587, 6.703], [0.576, 1.482, 6.661], [1.221, 4.858, 10.604], [3.187, 4.959, 10.677], [3.854, 0.006, 9.616], [0.668, 6.451, 9.565], [6.545, 3.231, 7.648], [8.534, 3.227, 7.697], [9.054, 4.869, 6.717], [5.925, 4.855, 6.687], [6.547, 1.579, 10.576], [8.509, 1.581, 10.588], [9.037, 3.228, 9.621], [6.144, 3.23, 9.578], [6.473, 0.003, 7.716], [8.44, 6.453, 7.73], [9.054, 1.582, 6.72], [5.925, 1.606, 6.687], [6.546, 4.881, 10.575], [8.507, 4.871, 10.591], [9.119, 6.452, 9.581], [5.843, 0.003, 9.595], [1.327, 0.013, 13.459], [3.331, 6.445, 13.496], [3.827, 1.627, 12.473], [0.734, 1.632, 12.455], [1.306, 4.821, 16.412], [3.283, 4.794, 16.424], [3.872, 6.409, 15.423], [0.879, 6.385, 15.343], [1.266, 3.231, 13.519], [3.248, 3.218, 13.528], [3.901, 4.806, 12.524], [0.628, 4.841, 12.622], [1.351, 1.705, 16.464], [3.529, 1.622, 16.436], [3.951, 3.245, 15.385], [0.545, 3.361, 15.334], [6.456, 0.024, 13.514], [8.628, 0.024, 13.375], [9.165, 1.655, 12.483], [5.778, 1.751, 12.429], [6.438, 4.799, 16.462], [8.407, 4.727, 16.546], [9.129, 6.446, 15.456], [5.85, 6.433, 15.572], [6.484, 3.219, 13.496], [8.464, 3.21, 13.508], [9.085, 4.812, 12.499], [5.849, 4.716, 12.462], [6.397, 1.622, 16.467], [8.382, 1.717, 16.529], [9.004, 3.227, 15.425], [5.925, 3.214, 15.386], [1.327, 3.241, 19.319], [3.331, 3.217, 19.356], [3.827, 4.855, 18.332], [0.734, 4.86, 18.315], [1.306, 1.593, 22.272], [3.283, 1.566, 22.284], [3.872, 3.181, 21.283], [0.879, 3.157, 21.202], [1.266, 0.003, 19.379], [3.248, 6.446, 19.388], [3.901, 1.578, 18.383], [0.628, 1.613, 18.482], [1.351, 4.933, 22.323], [3.529, 4.85, 22.296], [3.951, 0.017, 21.245], [0.545, 0.133, 21.194], [6.456, 3.252, 19.374], [8.628, 3.252, 19.235], [9.165, 4.883, 18.343], [5.778, 4.979, 18.288], [6.438, 1.571, 22.322], [8.407, 1.499, 22.405], [9.129, 3.218, 21.316], [5.85, 3.205, 21.432], [6.484, 6.447, 19.355], [8.464, 6.438, 19.368], [9.085, 1.584, 18.359], [5.849, 1.488, 18.322], [6.397, 4.85, 22.327], [8.382, 4.945, 22.389], [9.004, 6.455, 21.285], [5.925, 6.442, 21.245]]}, "superlattice_after_relaxing": {"cell_A": [[10.428, 0.0, 0.0], [0.0, 6.456, 0.0], [0.0, 0.0, 23.256]], "symbols": ["Cd", "O", "Zn", "O", "Zn", "O", "Cd", "O", "Zn", "O", "Zn", "O", "Zn", "O", "Zn", "O", "Zn", "O", "Zn", "O", "Zn", "O", "Zn", "O", "Zn", "O", "Zn", "O", "Zn", "O", "Zn", "O", "Cd", "O", "Zn", "O", "Zn", "O", "Cd", "O", "Zn", "O", "Zn", "O", "Zn", "O", "Zn", "O", "Zn", "O", "Zn", "O", "Zn", "O", "Zn", "O", "Zn", "O", "Zn", "O", "Zn", "O", "Zn", "O", "Zn", "O", "Zn", "O", "Zn", "O", "Zn", "O", "Zn", "O", "Zn", "O", "Cd", "O", "Zn", "O", "Cd", "O", "Zn", "O", "Zn", "O", "Cd", "O", "Mg", "O", "Zn", "O", "Mg", "O", "Zn", "O", "Zn", "O", "Zn", "O", "Zn", "O", "Zn", "O", "Zn", "O", "Zn", "O", "Cd", "O", "Zn", "O", "Cd", "O", "Zn", "O", "Zn", "O", "Cd", "O", "Mg", "O", "Zn", "O", "Mg", "O", "Zn", "O"], "positions_A": [[1.163, 6.506, 1.962], [3.33, -0.025, 1.692], [3.906, 1.633, 0.851], [0.597, 1.768, 0.765], [1.228, 4.801, 4.853], [3.197, 4.73, 4.89], [3.904, -0.009, 3.775], [0.594, 6.454, 4.024], [1.275, 3.195, 1.952], [3.273, 3.196, 1.923], [3.97, 4.765, 0.927], [0.495, 4.694, 1.013], [1.234, 1.631, 4.89], [3.201, 1.697, 4.906], [3.849, 3.208, 3.841], [0.661, 3.198, 3.827], [6.557, -0.0, 1.937], [8.549, 6.468, 1.998], [9.057, 1.623, 0.968], [5.878, 1.587, 0.978], [6.519, 4.802, 4.82], [8.49, 4.797, 4.843], [9.042, 6.444, 3.913], [6.085, -0.006, 3.843], [6.46, 3.196, 1.968], [8.434, 3.195, 1.985], [8.973, 4.817, 0.984], [5.94, 4.835, 1.001], [6.519, 1.637, 4.827], [8.487, 1.633, 4.851], [9.106, 3.211, 3.841], [5.834, 3.216, 3.847], [1.261, 3.224, 7.804], [3.43, 3.226, 7.624], [3.926, 4.862, 6.703], [0.592, 4.945, 6.688], [1.228, 1.572, 10.669], [3.184, 1.489, 10.718], [3.987, 3.226, 9.713], [0.581, 3.224, 9.854], [1.3, 6.444, 7.718], [3.295, -0.007, 7.729], [3.933, 1.586, 6.72], [0.584, 1.496, 6.71], [1.233, 4.891, 10.636], [3.19, 4.974, 10.701], [3.877, 0.01, 9.631], [0.66, 6.467, 9.593], [6.547, 3.222, 7.629], [8.542, 3.225, 7.698], [9.063, 4.868, 6.73], [5.91, 4.848, 6.694], [6.55, 1.594, 10.571], [8.522, 1.604, 10.599], [9.032, 3.232, 9.611], [6.155, 3.227, 9.539], [6.476, -0.01, 7.712], [8.447, 6.449, 7.74], [9.058, 1.579, 6.735], [5.914, 1.594, 6.701], [6.546, 4.869, 10.553], [8.517, 4.865, 10.586], [9.111, 6.465, 9.599], [5.864, 0.008, 9.594], [1.355, -0.011, 13.465], [3.361, 6.461, 13.574], [3.843, 1.632, 12.555], [0.704, 1.619, 12.573], [1.308, 4.824, 16.406], [3.289, 4.808, 16.435], [3.906, 6.423, 15.474], [0.841, 6.366, 15.332], [1.278, 3.263, 13.492], [3.263, 3.243, 13.554], [3.844, 4.846, 12.535], [0.693, 4.863, 12.517], [1.344, 1.701, 16.408], [3.53, 1.642, 16.441], [3.964, 3.263, 15.401], [0.55, 3.382, 15.307], [6.407, 0.008, 13.455], [8.58, 0.013, 13.284], [9.157, 1.681, 12.465], [5.801, 1.776, 12.367], [6.452, 4.812, 16.453], [8.417, 4.747, 16.525], [9.09, 6.458, 15.379], [5.89, 6.455, 15.548], [6.485, 3.247, 13.441], [8.457, 3.246, 13.477], [9.151, 4.808, 12.451], [5.801, 4.706, 12.354], [6.422, 1.651, 16.443], [8.4, 1.73, 16.498], [9.01, 3.249, 15.399], [5.939, 3.235, 15.345], [1.335, 3.248, 19.278], [3.346, 3.224, 19.329], [3.847, 4.865, 18.329], [0.732, 4.865, 18.296], [1.319, 1.613, 22.21], [3.304, 1.586, 22.23], [3.889, 3.19, 21.235], [0.892, 3.182, 21.15], [1.27, 0.008, 19.349], [3.255, 6.456, 19.365], [3.919, 1.585, 18.372], [0.642, 1.616, 18.441], [1.377, 4.924, 22.33], [3.562, 4.841, 22.254], [3.958, 0.02, 21.215], [0.571, 0.115, 21.175], [6.466, 3.249, 19.411], [8.636, 3.247, 19.25], [9.164, 4.872, 18.329], [5.802, 4.97, 18.288], [6.448, 1.539, 22.333], [8.401, 1.471, 22.391], [9.151, 3.214, 21.349], [5.865, 3.197, 21.489], [6.506, 6.453, 19.332], [8.478, 6.442, 19.348], [9.096, 1.592, 18.336], [5.873, 1.502, 18.302], [6.398, 4.869, 22.341], [8.365, 4.956, 22.382], [9.028, 6.44, 21.265], [5.93, 6.434, 21.222]]}, "run_times": ["r²SCAN+rVV10 relaxation of a strained layer in VASP, 2 runs (32 atoms): 2,211 to 2,437 s each on 16 vCPUs (AMD EPYC, Intel Xeon).", "r²SCAN and HSE06 levels of a strained layer in VASP, 2 runs (32 atoms): 3,312 to 4,510 s each on 16 vCPUs (AMD EPYC, Intel Xeon).", "r²SCAN levels of a strained layer, without and with spin–orbit coupling, in VASP, 2 runs (32 atoms): 860 to 1,125 s each on 16 vCPUs (AMD EPYC, Intel Xeon).", "r²SCAN relaxation of the superlattice in VASP (128 atoms): 1,879 s on 60 vCPUs (Intel Xeon)."]}